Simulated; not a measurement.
{"formula": "Ge2S3", "space_group": "Pnma", "property": "point defect", "of": {"defect": "P on S's site", "site": ["S", "4c", 0.025, 0.25, 0.3962]}, "method": {"name": "DD-RSH-CAM supercell at one k-point, with the atoms held where r²SCAN+rVV10 left them after a search in PBEsol, and corrected for its size", "program": "VASP 6.6.1, with our DFT code for the band gap and the permittivities, and pydefect 0.10.1 for the correction", "known_error": "Four deep acceptors' levels were 0.4 to 1.2 eV deeper than measured."}, "notes": ["Only the nearest neighbours are listed, so longer bonds may be left out."], "caution": "The crystal's structure or ground state is in some doubt; see the notes after the results.", "structure": {"cell": {"a": 8.741, "b": 3.472, "c": 13.639}, "sites": [["Ge", "4c", 0.0546, 0.25, 0.1631], ["Ge", "4c", 0.1523, 0.25, 0.5518], ["S", "4c", 0.025, 0.25, 0.3962], ["S", "4c", 0.1759, 0.25, -0.0011], ["S", "4c", 0.2664, 0.25, 0.709]], "relaxed_in": "r²SCAN+rVV10", "starting_structure": "a guess, made by putting other elements into another crystal's structure, and relaxing or resizing it with learned potentials"}, "values": {"host_band_gap_eV": 1.1, "stable_charges": [1, -1], "transition_levels": [{"charges": "+1/-1", "above_valence_band_eV": 0.31, "below_conduction_band_eV": 0.79}]}, "ground_state": {"method": "r²SCAN+rVV10", "program": "our DFT code", "energy_above_hull_meV_per_atom": 83, "magnetic_order": "none"}, "notes_on_the_results": {"notes": ["Charges from +1 to −1 were calculated, in a supercell of 80 atoms whose images lie 11.2 Å apart. There, at one mean-value k-point, away from Γ, VASP relaxed twelve defect structures with PBEsol, and then, with r²SCAN+rVV10, the best at each charge that the defect held. A relaxation stops, often at its first step in the second functional, once it is predicted to gain under 4 meV more in the first or 8 meV in the second, and that gain is counted. One that runs out of steps may have up to 50 meV left. The size correction (after Kumagai and Oba) uses a static permittivity of 13 to 21 by axis. Of three sites it is on the one that is lowest at a charge of −1, by 0.16 and 0.33 eV in PBEsol. Its other charges were started only there, and on another site its levels may differ.", "VASP then ran DD-RSH-CAM on three of the defect's structures and on the perfect cell, with the atoms held. Those are the states that were stable in r²SCAN or might become so, and the hybrid hasn't tested any other charge. The valence-band top is the perfect cell's highest level, moved by r²SCAN's step from its k-point to the true top, and the gap of 1.1 eV is DD-RSH-CAM's by our DFT code. DD-RSH-CAM's share of exact exchange falls from 100% at short range to 11% at long range, which is the inverse of the crystal's electronic permittivity, and is half way between at 0.4 Å.", "As the Fermi level rises through the gap, the defect's charge goes from +1 to −1. (+1/−1) lies 0.31 eV above the valence-band top and 0.79 eV below the conduction-band bottom. It takes more than one electron at once (negative U), and there the charge 0 lies 0.28 eV higher by a hydrogen-like estimate.", "Counting from the valence-band top, the study from r²SCAN+rVV10's energies, in HSE06's gap of 1.0 eV, has (+1/−1) at 0.08 eV. That puts (+1/−1) 0.91 eV below HSE06's conduction-band bottom.", "At a charge of −1, it has 4 Ge at 2.38 to 2.90 Å, where S had 3 Ge at 2.40 to 2.43 Å. At a charge of +1, it has 1 S at 2.06 Å and 2 Ge at 2.36 Å, where S had 3 Ge at 2.40 to 2.43 Å (of which 1 Ge is now 2.73 Å away), and lies 1.6 Å off the site.", "The remaining notes are on the crystal's structure and ground state.", "At its size, the gap in r²SCAN+rVV10 is typically 20 to 40% too narrow, by our tests, and can be under half the real one."]}, "run_times": {"this_property": ["Our DFT code, r²SCAN DFPT permittivity and Born charges with their ground state (20 atoms, 96 k-points, further k-points of its own for the field's response): 2.4 min on 16 vCPUs (AMD EPYC).", "Our DFT code, RPA@r²SCAN dielectric matrix at one q-point with its ground state (20 atoms, 3 k-points, 1,727 empty bands, 150 eV screening cutoff): 68 s on 16 vCPUs (Intel Xeon).", "Our DFT code, DD-RSH-CAM single point (20 atoms, 32 k-points): 2.4 min on 32 vCPUs (Intel Xeon).", "Our DFT code, DD-RSH-CAM's screened stand-in single point with band energies (20 atoms, 32 k-points, bands at 5 k-points): 1.8 min on 32 vCPUs (Intel Xeon).", "Our DFT code, r²SCAN single point, 2 runs (20 atoms): 10 s (20 k-points) and 21 s (96 k-points) on 4 vCPUs.", "Our DFT code, r²SCAN single point with band energies, 2 runs (20 atoms, 60 k-points): 8 s (bands at 26 k-points) and 14 s (bands at 85 k-points) on 16 vCPUs (AMD EPYC).", "Our DFT code, r²SCAN single point with band energies (20 atoms, 60 k-points, bands at 7 k-points): 15 s on 4 vCPUs (AMD EPYC).", "Our DFT code, HSE06 single point with band energies (20 atoms, 32 k-points, bands at 5 k-points): 3.5 min on 32 vCPUs (AMD EPYC).", "Our DFT code, r²SCAN single point with band energies (20 atoms, 72 k-points, bands at 4 k-points): 23 s on 4 vCPUs (Intel Xeon).", "Our DFT code, r²SCAN DFPT Γ-point phonons, permittivity and Born charges with their ground state (20 atoms, 96 k-points, further k-points of its own for the field's response): 1.8 min on 16 vCPUs (AMD EPYC).", "pydefect, finite-size charge corrections, 13 runs: 2 to 3 s each on 4 vCPUs, summing to 27 s.", "Its runs, timed or not, include those on the perfect crystal, and the semilocal search for the defect's structures."]}}